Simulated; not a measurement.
{"formula": "BaAu2BiP", "space_group": "P2_1/m", "property": "Mössbauer parameters", "of": {"nucleus": "197Au"}, "method": {"name": "r²SCAN+rVV10", "program": "dft", "known_error": "Those of linear gold(I) were 11 to 38% too small, and those of square-planar gold(III) up to 1.9 mm/s off, most of all where the measured one is near zero."}, "notes": ["Spin–orbit coupling is left out, which can move the gradients at and beside Au and Bi. In our tests it moved some heavy elements' by next to nothing, and Bi's in Bi₂Se₃ by over half.", "The line was fitted to shifts from −1.47 to +2.45 mm/s, so one outside that range may be further off."], "caution": "The crystal's structure or ground state is in some doubt; see the notes after the results.", "structure": {"cell": {"a": 5.384, "b": 4.32, "c": 11.142, "beta": 92.5}, "sites": [["Ba", "2e", 0.1456, 0.25, 0.2828], ["Au", "2e", 0.4155, 0.25, 0.8195], ["Au", "2e", 0.6413, 0.25, 0.4577], ["Bi", "2e", 0.7663, 0.25, 1.0121], ["P", "2e", 0.24, 0.25, 0.6195]], "relaxed_in": "r²SCAN+rVV10", "starting_structure": "a calculated one from the Open Quantum Materials Database"}, "values": {"sites": {"Au1": {"isomer_shift_mm_per_s": null, "quadrupole_splitting_mm_per_s": -3.56, "Vzz_1e21_V_per_m2": -33.6, "asymmetry": 0.03, "Vzz_axis": "towards a neighbouring P"}, "Au2": {"isomer_shift_mm_per_s": null, "quadrupole_splitting_mm_per_s": 4.81, "Vzz_1e21_V_per_m2": 42.1, "asymmetry": 0.69, "Vzz_axis": "at 85° to its shortest bond (to P)"}}}, "ground_state": {"method": "r²SCAN+rVV10", "program": "dft", "energy_above_hull_meV_per_atom": 25, "magnetic_order": "none"}, "notes_on_the_results": {"notes": ["The parameters are for atoms at rest. Velocities are for the γ ray of 77.3 keV. The splitting has the sign of eQVzz, for the ground level's tabulated quadrupole moment Q of +547 mb (Stone, IAEA, INDC(NDS)-0833, 2021). A site's number counts its element's sites in the structure's order.", "At Au1 the isomer shift comes out as +3.52 mm/s.", "At Au2 the isomer shift comes out as +2.99 mm/s.", "By Löwdin's projections in the DFT code, Au1's d orbitals hold 9.66 electrons, and dxy + dx²−y² − (dxz + dyz)/2 − dz² is +0.13, with z along the axis of Vzz; Au2's d orbitals hold 9.60 electrons, and dxy + dx²−y² − (dxz + dyz)/2 − dz² is −0.12, with z along the axis of Vzz. These counts move charge from anions to cations, so they compare only between sites with like neighbours, and to about 0.03 electron. A positive imbalance makes Vzz more positive, but uneven p orbitals, which aren't counted, often outweigh it.", "The isomer shift is against a source in Pt, from the density at the nucleus by a straight line that is fitted to the measured shifts of 12 sites. It misses those by nearly a fifth of their range, so the shift isn't given as a value.", "The remaining notes are on the crystal's structure and ground state.", "The crystal's relaxation moved far from the starting structure."]}, "run_times": {"this_property": ["r²SCAN+rVV10 single point with electric field gradients (10 atoms, 1,620 k-points): 40 s on 16 vCPUs (Intel Xeon).", "r²SCAN+rVV10 single point with electric field gradients on a coarser k-mesh as a check (10 atoms, 720 k-points): 59 s on 4 vCPUs (Intel Xeon).", "r²SCAN+rVV10 single point (10 atoms, 336 k-points): 22 s on 16 vCPUs (AMD EPYC).", "Together these used 20 vCPU-minutes."]}}